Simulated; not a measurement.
{"formula": "V2O5", "space_group": "C2/c", "property": "surface energy and band edges", "of": {"face": "(0 0 1)", "termination": "O, with O at 0.78 Å beneath it as cut"}, "method": {"name": "r²SCAN on a slab, with HSE06 for the band edges that are marked so", "program": "dft", "known_error": "In our tests on ten faces, ionisation energies were on average 0.4 eV off in HSE06 and 0.8 in r²SCAN, and up to 1.1 and 1.7 too low (MgO), and seven faces' affinities 0.3 and 0.4 eV off on average, and up to 0.9 and 1.2; the surface energy is untested."}, "notes": ["The cut isn't flat, but goes round some atoms.", "The cut breaks 14.5 V–O (2.08 to 2.20 Å) bonds per nm², for the two new faces together.", "The slab is bare and stoichiometric. A learned potential (PET-OMat) chose its cut and starting positions, from which r²SCAN relaxed it, with its middle held. A reconstruction may have been missed.", "The remaining notes are on the crystal's structure and ground state.", "A real form can lie above another if it is made at high pressure or temperature. DFT can also misrank two forms, as r²SCAN puts rutile above anatase, and hcp Co above bcc.", "The gap in r²SCAN is typically 20 to 30% too narrow, by our tests."], "caution": "The crystal's structure or ground state is in some doubt; see the notes after the results.", "structure": {"cell": {"a": 11.847, "b": 4.647, "c": 5.344, "beta": 103.82}, "sites": [["V", "8f", 0.1413, 0.239, 0.2401], ["O", "4e", 0, 0.1146, 0.25], ["O", "8f", 0.1094, 0.4378, 0.9822], ["O", "8f", 0.2039, 0.0679, 0.6327]], "relaxed_in": "r²SCAN", "starting_structure": "a calculated one from the Materials Project", "slab": {"atoms": 42, "thickness_A": 15.6, "surface_cell": {"a": 4.65, "b": 6.36, "gamma": 68.6}}}, "values": {"surface_energy_J_per_m2": 0.39, "ionisation_energy_eV": 7.9, "electron_affinity_eV": 6.26, "ionisation_energy_hse06_eV": 8.57, "electron_affinity_hse06_eV": 5.93, "gap_at_face_eV": 1.64, "tensile_surface_stress_averaged_over_directions_N_per_m": 2.1, "outer_atoms_move_out_from_slab_middle_A": {"O": 0.13}}, "measured": ["Measured on V2O5 (Pmmn): electron affinity 6.46 eV."], "ground_state": {"method": "r²SCAN", "program": "dft", "energy_above_hull_meV_per_atom": 49, "magnetic_order": "none"}, "notes_on_the_results": {"notes": ["The remaining notes are on the crystal's structure and ground state.", "The crystal lies 49 meV per atom above another structure of this formula, one from our own calculations in space group P4/n."]}, "run_times": {"this_property": ["The learned potential PET-OMat, first guess at the structure, which DFT may not use (14 atoms): 12 s on 4 vCPUs (AMD EPYC).", "The learned potential PET-OMat, screening and relaxations of candidate slabs, 3 runs (at most 128 atoms): from 61 s (1 face) to 11 min (16 faces) on 16 vCPUs, summing to 15 min.", "r²SCAN relaxation in a fixed cell, 6 runs (cell with vacuum): from 12 s (28 atoms, 12 k-points, 7 steps) to 1.8 min (168 atoms, 4 k-points, 6 steps) on 16 vCPUs (AMD EPYC), summing to 4.8 min.", "r²SCAN single point, 10 runs: from 7 s (28 atoms, 60 k-points) to 79 s (168 atoms, 9 k-points, cell with vacuum) on 16 vCPUs (AMD EPYC), summing to 4.6 min.", "r²SCAN single point, 2 runs: 8 s (14 atoms, 100 k-points) and 9 s (28 atoms, 6 k-points, cell with vacuum) on 4 vCPUs (AMD EPYC).", "r²SCAN single point with band energies, 3 runs (cell with vacuum): from 25 s (42 atoms, 20 k-points, bands at 29 k-points) to 2.2 min (168 atoms, 9 k-points, bands at 14 k-points) on 16 vCPUs (AMD EPYC), summing to 4.2 min.", "r²SCAN single point with band energies, 2 runs (14 atoms, bands at 1 k-point): 5 s (64 k-points) and 6 s (60 k-points) on 4 vCPUs (AMD EPYC).", "HSE06 single point with band energies (14 atoms, 64 k-points, bands at 4 k-points): 21 s on 16 vCPUs (AMD EPYC).", "HSE06 single point (112 atoms, 4 k-points, cell with vacuum): 3.0 h on 32 vCPUs (AMD EPYC).", "HSE06 single point, 2 runs (6 k-points, cell with vacuum): 1.9 min (28 atoms) and 19 min (56 atoms) on 16 vCPUs (AMD EPYC).", "Together these used 110 vCPU-hours.", "These runs were for 3 cuts of its faces together."]}}